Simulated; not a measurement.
{"formula": "Cs2CaPuCl6", "space_group": "Fm-3m", "property": "relaxed structure and formation energy", "method": {"name": "r²SCAN+rVV10", "program": "dft", "known_error": "On compounds of Pa to Cm in our tests, with or without rVV10, it missed over 50 measured formation enthalpies by 0.07 to 0.08 eV per atom and 147 volumes by 2.2% on average."}, "notes": ["A learned potential took the relaxation's first steps, and DFT finished it. No distortion of lower symmetry was looked for, except any that an order of spins or orbitals brings, so the crystal may be unstable against one.", "The values with spin–orbit coupling rest on a further run, with no atom moved and the spins started along c. All the others leave it out. With Pa to Cm we haven't tested the coupling's effect on the formation energy against measurement, and it can differ much between functionals and between programs.", "The hull is built from a list of measured and predicted phases of these elements, in the same method. Most of those were relaxed by a learned potential and then loosely by DFT, which in a few left the potential's cell as it was.", "In our tests the cohesive energies of Th to Cm missed by up to 1 eV per atom.", "The density takes Pu's mass number as 244.", "The formation energy is relative to bcc Cs, fcc Ca, distorted δ-Pu (not its usual form, antiferromagnetic in r²SCAN+rVV10, unlike the real metal) and Cl₂ molecules.", "Our list of phases has no other structure of this formula, so none was compared.", "A partly filled 5f shell has several states in r²SCAN, and a calculation can end in one that is up to 0.1 eV per atom above the lowest, with another gap and another ranking of the magnetic orders. In our tests, r²SCAN put plutonium's dihalides, Pu₂Cl₅ and Pu₂Br₅ 50 to 150 meV per atom below mixtures of the metal and the trihalide. That is doubtful, since a study of the phase diagram of Pu and PuCl₃ found no lower chloride (Los Alamos report LADC-5728).", "The moments on plutonium are the spins alone, without the orbital moment, which opposes the spin and is usually as large or larger. The real moments on plutonium, and their order, may be quite different, or they may vanish. With five 5f electrons plutonium's real moment is about 1 μB at most, and with six it is zero, so a larger spin here doesn't mean a larger real moment.", "Plutonium has no stable isotope, so this crystal is radioactive.", "Its two gaps alone don't show whether spin–orbit coupling has inverted the bands.", "With spin–orbit coupling a gap in r²SCAN+rVV10 is usually too narrow, unless the bands are inverted, so it needn't be nearer the real one than the gap without.", "r²SCAN+rVV10 can choose the wrong magnetic order, or give one to a crystal that really has none."], "caution": "Some of these results are doubtful; see the notes after them.", "values": {"formation_energy_eV_per_atom": -2.486, "energy_above_hull_meV_per_atom": 29, "cohesive_energy_eV_per_atom": 4.02, "band_gap_eV": 0.42, "gap_is_direct": true, "least_direct_gap_eV": 0.42, "density_g_per_cm3": 3.85, "volume_Å3_per_atom": 32.87, "magnetic_order": "ferromagnetic", "kind_of_order_is_decided_in_this_method": true, "net_moment_μB_per_formula_unit": 6.0, "formation_energy_with_spin_orbit_eV_per_atom": -2.451, "band_gap_with_spin_orbit_eV": 0.1, "dimensions_of_bonding": 3, "is_polar": false, "nearest_neighbours_Å": {"Ca–Cl": 2.68, "Pu–Cl": 2.8, "Cs–Cl": 3.87}, "neighbours": {"Cs": "12 Cl at 3.87 Å [CsCl₁₂ cuboctahedron]", "Ca": "6 Cl at 2.68 Å [CaCl₆ octahedron]", "Pu": "6 Cl at 2.80 Å [PuCl₆ octahedron]", "Cl": "1 Ca at 2.68 Å, 1 Pu at 2.80 Å and 4 Cs at 3.87 Å"}, "lowest_mixture_of_other_formulas": [{"formula": "CsCaCl3", "space_group": "Pm-3m", "share_of_atoms": 0.5, "formation_energy_eV_per_atom": -2.691, "structure_is_from": "the Materials Project"}, {"formula": "Pu2Cl5", "space_group": "C2/c", "share_of_atoms": 0.28, "formation_energy_eV_per_atom": -2.505, "structure_is_from": "OQMD"}, {"formula": "CsCl", "space_group": "Pm-3m", "share_of_atoms": 0.2, "formation_energy_eV_per_atom": -2.341, "structure_is_from": "the Materials Project"}, {"formula": "Pu", "share_of_atoms": 0.02}], "energy_above_that_mixture_meV_per_atom": 29}, "structure": {"cell": {"a": 10.955}, "sites": [["Cs", "8c", 0.25, 0.25, 0.25], ["Ca", "4a", 0, 0, 0], ["Pu", "4b", 0.5, 0.5, 0.5], ["Cl", "24e", 0.2446, 0, 0]], "relaxed_in": "r²SCAN+rVV10", "before_relaxation": {"source": "a calculated one from the Alexandria database", "space_group": "Fm-3m", "cell": {"a": 11.118}, "sites": [["Cs", "8c", 0.25, 0.25, 0.25], ["Ca", "4a", 0, 0, 0], ["Pu", "4b", 0.5, 0.5, 0.5], ["Cl", "24e", 0.2458, 0, 0]]}}, "notes_on_the_results": {"notes": ["Through its 6 Cl, Ca shares corners with 6 Pu. Through its 6 Cl, Pu shares corners with 6 Ca. That count leaves out Cs.", "A distortion to a lower symmetry strains the crystal by up to 0.3% and shifts atoms by up to 0.02 Å, which is averaged out in the structure that is given.", "The band gap is direct, at Γ. Both edges of the gap belong to the majority spin. The valence bands are as high at L, to within 0.01 eV. r²SCAN puts the filled 5f levels of plutonium too high and the empty ones too low, so the real gap may be much wider than r²SCAN's, as it was by 1.5 to 2 eV in our tests of three dioxides."]}, "run_times": {"relaxation_and_ground_state": ["The learned potential PET-OMat, first guess at the structure, which DFT may not use (10 atoms): 7 s on 4 vCPUs (AMD EPYC).", "r²SCAN+rVV10 single point, 10 runs (10 atoms, spin-polarised): from 30 s (3×3×3 k-mesh) to 47 s (4×4×4 k-mesh, light settings) on 4 vCPUs (Intel Xeon), summing to 6.3 min.", "r²SCAN+rVV10 single point, 8 runs (spin-polarised): from 13 s (20 atoms, 32 k-points, light settings) to 73 s (20 atoms, 64 k-points) on 16 vCPUs (Intel Xeon), summing to 3.8 min.", "r²SCAN+rVV10 relaxation, 2 runs (10 atoms, spin-polarised): 38 s (5×5×5 k-mesh, 5 steps) and 53 s (4×4×4 k-mesh, 6 steps) on 16 vCPUs (Intel Xeon).", "r²SCAN+rVV10 single point with band energies, 2 runs (10 atoms, 5×5×5 k-mesh, spin-polarised): 20 s (bands at 20 k-points) and 26 s (bands at 61 k-points) on 16 vCPUs (Intel Xeon).", "r²SCAN+rVV10 single point with band energies (10 atoms, 50 k-points, bands at 12 k-points, spin-polarised): 56 s on 4 vCPUs (Intel Xeon).", "r²SCAN+rVV10+SOC single point with band energies, 2 runs (10 atoms, 50 k-points): 4.4 min (bands at 12 k-points) and 8.5 min (with a search for the band edges over many further k-points) on 16 vCPUs (Intel Xeon).", "Together these used 5.6 vCPU-hours."]}}